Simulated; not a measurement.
{"formula": "LaRh2SnP", "space_group": "P4/nmm", "property": "Mössbauer parameters", "of": {"nucleus": "119Sn"}, "method": {"name": "r²SCAN", "program": "dft", "known_error": "In our tests its isomer shifts missed 27 measured ones by 0.12 mm/s on average, and its splittings were typically a quarter off, and too large for tin(II)."}, "notes": ["The parameters are for atoms at rest. Velocities are for the γ ray of 23.87 keV. The splitting has the sign of eQVzz, for the excited level's tabulated quadrupole moment Q of −132 mb (Stone, IAEA, INDC(NDS)-0833, 2021).", "The isomer shift is against CaSnO₃ or SnO₂, from the density at the nucleus by a straight line that is fitted to the measured shifts of 27 sites. How well it ranks similar crystals hasn't been tested.", "Spin–orbit coupling is left out, which can move the gradients at and beside Sn. In our tests it moved some heavy elements' by next to nothing, and Bi's in Bi₂Se₃ by over half."], "structure": {"origin_choice": 2, "cell": {"a": 4.413, "c": 10.083}, "sites": [["La", "2c", 0.25, 0.25, 0.2777], ["Rh", "2a", 0.75, 0.25, 0], ["Rh", "2c", 0.25, 0.25, 0.5914], ["Sn", "2c", 0.25, 0.25, 0.8604], ["P", "2b", 0.75, 0.25, 0.5]], "relaxed_in": "r²SCAN", "starting_structure": "a calculated one from the Open Quantum Materials Database"}, "values": {"sites": {"Sn": {"isomer_shift_mm_per_s": 1.72, "quadrupole_splitting_mm_per_s": 0.18, "Vzz_1e21_V_per_m2": -2.17, "asymmetry": 0, "Vzz_axis": "along c (towards a neighbouring Rh)"}}}, "ground_state": {"method": "r²SCAN", "program": "dft", "energy_above_hull_meV_per_atom": 21, "magnetic_order": "none"}, "notes_on_the_results": {"notes": ["By Löwdin's projections, Sn's valence shell holds 1.36 s and 2.81 p electrons, of which the p orbital along the axis of Vzz holds 0.96 electrons, and the two across it 0.93 each on average. These counts move charge from anions to cations, so they compare only between sites with like neighbours, and to about 0.03 electron. In our tests an imbalance of under 0.2 electron followed the gradient poorly. In a few test crystals an s electron was worth about +3.6 mm/s of shift, and a p electron −0.4."]}, "run_times": {"this_property": ["r²SCAN single point with electric field gradients (10 atoms, 2,028 k-points): 15 s on 16 vCPUs (Intel Xeon).", "r²SCAN single point with electric field gradients (10 atoms, 968 k-points): 38 s on 4 vCPUs (Intel Xeon).", "r²SCAN single point (10 atoms, 432 k-points): 27 s on 4 vCPUs (Intel Xeon).", "Together these used 8.3 vCPU-minutes."]}}